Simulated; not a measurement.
{"formula": "Sc2ZrRu5B2", "space_group": "P4/mbm", "property": "Bader charges", "method": {"name": "r²SCAN, with Bader's analysis of the density", "program": "our DFT code", "known_error": "In our tests on over 100 crystals, our DFT code's and VASP's mean charges of an element differed by 0.01 e in the median, and by about 0.3 e at most, in perchlorates, where our DFT code's match a calculation with all the electrons."}, "notes": ["Sites are numbered by element in the order of the structure's list, and are given only where an element's atoms differ by 0.05 e or more.", "A Bader charge is not an oxidation state: in a salt it's usually smaller, and in an alloy it also counts how the atoms share the space.", "Our own script averages the atoms' charges, and gives any maximum of the density on a bond between two like atoms of a non-metal or metalloid to those atoms.", "Electrons between the atoms, as in an electride, count as an atom's unless the density has a maximum there."], "values": {"mean_charges_e": {"Sc": 1.6, "Zr": 1.39, "Ru": -0.8, "B": -0.29}, "charges_of_unlike_sites_e": {"Ru1": -0.49, "Ru2": -0.88}, "mean_basin_volumes_Å3": {"Sc": 10.1, "Zr": 12.5, "Ru": 18.1, "B": 8.0}}, "structure": {"cell": {"a": 9.495, "c": 3.084}, "sites": [["Sc", "4g", 0.1737, 0.6737, 0], ["Zr", "2a", 0, 0, 0], ["Ru", "2c", 0, 0.5, 0.5], ["Ru", "8j", 0.0735, 0.2205, 0.5], ["B", "4g", 0.3784, 0.8784, 0]], "relaxed_in": "r²SCAN", "starting_structure": "a calculated one from the Alexandria database"}, "ground_state": {"method": "r²SCAN", "program": "our DFT code", "energy_above_hull_meV_per_atom": 71, "magnetic_order": "none"}, "run_times": {"this_property": ["Our DFT code, r²SCAN single point with Bader charges (20 atoms, 324 k-points): 34 s on 16 vCPUs (Intel Xeon)."]}}